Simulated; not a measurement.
{"series": "A molecule breaks one of a surface atom's bonds (the etchant: HF; the proton's relay: HF; the surface: amorphous SiO₂ with 4.1 OH per nm²; the site: 2; the atom's end groups at first: F₂; the kind of bond: one to the solid; the earlier steps' gas: HF)", "what_changes": "the number of earlier steps on that atom", "about": "These values are gathered from the members' own records, and the series may have further members that aren't given here. A pair of members is compared in the methods that have both. The methods disagree on it if two put it in opposite orders, each by more than any stated margin, and it's otherwise too close to tell if one is within that margin. Signs are counted likewise. A percentage is null where the mean size is within the margin. Agreement between methods doesn't show that they're right.", "quantities": [{"quantity": "the barrier from the lowest earlier minimum on the surface to the saddle, in eV"}, {"quantity": "the largest rise on the whole way from the reactants to the products, any desorption included, in eV"}, {"quantity": "the saddle's energy from the gas, in eV"}, {"quantity": "the adsorption energy, in eV"}, {"quantity": "the reaction energy, in eV", "methods_and_checks": ["Plane-wave PAW DFT on slabs in the DFT code, with no zero-point terms. A learned potential proposed the structures, r²SCAN+rVV10 converged them, and any other method is a single point on those. Where 17 saddles from the same search were set against experiments, mostly for small molecules on silicon and metals, r²SCAN+rVV10's energy from the gas was off by 0.38 eV on average (70% of their mean size), and too low in 16. Against seven measured activation energies of eliminations from silanes, halodisilanes and germanes in the gas, r²SCAN+rVV10 with zero-point terms was off by 0.18 eV on average (8%), and missed our mark on the changes between like reactions (0.28 eV off, or about 100% of their mean size). On those molecules ωB97M-V (7%) and CCSD(T) (5%) met our marks. The highest step of one atom's removal didn't predict the measured activation energies of eight whole etches of Si and SiO₂, and missed our mark. Three of those, all by halogens or their atoms, had a stage for which no path to a stable product was found, and the other five were off by 0.8 eV on average (about 80%). RPBE has no dispersion term, so can put a state that dispersion binds, as it does a large adsorbed molecule, far too high. The methods' agreement is therefore also counted without it. A value “on a cluster” is a hybrid's on the slab, corrected to the named method on a cluster that is cut from it, and so isn't independent of that hybrid's."], "agreement": {"margin": 0.03, "all methods but CCSD(T) on a cluster and RPBE": {"on_each_pair's_order": {"agree": 1, "disagree": 0}}, "all methods": {"on_each_pair's_order": {"agree": 0, "disagree": 0, "too_close_to_tell": 1}}, "HSE06-D3(BJ) against r²SCAN+rVV10": {"on_each_pair's_order": {"agree": 1, "disagree": 0}, "mean_difference": 0.04, "mean_absolute_difference_as_percent_of_the_mean_size": 11.6}, "rev-vdW-DF2 against r²SCAN+rVV10": {"on_each_pair's_order": {"agree": 1, "disagree": 0}, "mean_difference": -0.035, "mean_absolute_difference_as_percent_of_the_mean_size": 10.1}, "ωB97M-V against r²SCAN+rVV10": {"on_each_pair's_order": {"agree": 1, "disagree": 0}, "mean_difference": 0.04, "mean_absolute_difference_as_percent_of_the_mean_size": 11.6}, "CCSD(T) on a cluster against r²SCAN+rVV10": {"on_each_pair's_order": {"agree": 1, "disagree": 0}, "mean_difference": 0.06, "mean_absolute_difference_as_percent_of_the_mean_size": 17.4}, "RPBE against r²SCAN+rVV10": {"on_each_pair's_order": {"agree": 0, "disagree": 0, "too_close_to_tell": 1}, "mean_difference": -0.22, "mean_absolute_difference_as_percent_of_the_mean_size": 63.8}}}]}